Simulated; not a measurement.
{"formula": "Cs2ZnGe3S8", "space_group": "P2_1/c", "property": "relaxed structure and ground state", "method": {"name": "PBE", "program": "VASP 6.6.1", "in_general": "The crystal is relaxed with density functional theory in VASP, a plane-wave PAW code, using PBE, a GGA functional, with spin. DFT starts from a learned potential's guess (PET-MAD or PET-OMat) where that lies near the starting structure, and from the starting structure too where the guess goes far. A few collinear magnetic orders are tried wherever a moment survives, and the relaxation keeps the starting symmetry unless such an order lowers it. All this is at 0 K, for perfectly ordered crystals, without zero-point energy, spin–orbit coupling, a Hubbard U or long-range dispersion forces. VASP gives the energies, forces and stresses, and our own optimiser moves the atoms and the cell, with the stress corrected for the finite cutoff."}, "values": {"volume_Å3_per_atom": 30.96, "density_g_per_cm3": 3.09, "formation_energy_eV_per_atom": -0.736, "band_gap_eV": 2.14, "least_direct_gap_eV": 2.14, "magnetic_order": "none"}, "structure": {"cell": {"a": 7.38, "b": 17.218, "c": 15.842, "beta": 120.55}, "sites": [["Cs", "4e", 0.1513, 0.0625, 0.3913], ["Cs", "4e", 0.2471, 0.6513, 0.4605], ["Zn", "4e", 0.2103, 0.145, 0.7365], ["Ge", "4e", 0.3048, 0.648, 0.7757], ["Ge", "4e", 0.4696, 0.0216, 0.2062], ["Ge", "4e", 0.4862, 0.6857, 0.2109], ["S", "4e", 0.1605, 0.6462, 0.8683], ["S", "4e", 0.1758, 0.546, 0.6664], ["S", "4e", 0.184, 0.7466, 0.172], ["S", "4e", 0.3162, 0.0304, 0.8349], ["S", "4e", 0.318, 0.2429, 0.337], ["S", "4e", 0.3509, 0.1392, 0.1324], ["S", "4e", 0.3771, 0.567, 0.1366], ["S", "4e", 0.3498, 0.1473, 0.6315]], "relaxed_in": "PBE", "starting_structure": "a calculated one from the Open Quantum Materials Database", "before_relaxation": {"space_group": "P2_1/c", "cell": {"a": 7.311, "b": 17.079, "c": 14.728, "beta": 116.02}, "sites": [["Cs", "4e", 0.1329, 0.0613, 0.3893], ["Cs", "4e", 0.2206, 0.6509, 0.4546], ["Zn", "4e", 0.2406, 0.1464, 0.743], ["Ge", "4e", 0.2767, 0.6491, 0.7772], ["Ge", "4e", 0.4628, 0.0204, 0.2021], ["Ge", "4e", 0.4766, 0.6847, 0.2061], ["S", "4e", 0.1095, 0.6475, 0.8701], ["S", "4e", 0.1696, 0.5441, 0.6673], ["S", "4e", 0.1764, 0.7418, 0.175], ["S", "4e", 0.3317, 0.0344, 0.8494], ["S", "4e", 0.3411, 0.2457, 0.3546], ["S", "4e", 0.3617, 0.1408, 0.1315], ["S", "4e", 0.3883, 0.5632, 0.1346], ["S", "4e", 0.3928, 0.149, 0.6312]]}}, "notes_on_the_results": {"notes": ["Relaxed Cs₂ZnGe₃S₈: space group P2_1/c, 56 atoms in the primitive cell, 30.96 Å³ per atom, 3.09 g/cm³", "Neighbours: Cs1 has 9 S at 3.60 to 4.11 Å [1 more S at 4.77 Å]. Cs2 has 9 S at 3.67 to 4.35 Å [2 more S at 4.65 to 4.70 Å]. Zn has 4 S (1 at 2.36, 2 at 2.37 and 1 at 2.39 Å) [ZnS₄ tetrahedron]. Ge1, Ge2 and Ge3 have 4 S at 2.18 to 2.31 Å [GeS₄ tetrahedron, angles 96 to 117°]. S1 and S5 have 1 Ge at 2.18 to 2.21 Å, 1 Zn at 2.37 Å (Ge–S–Zn 101 to 108°) and 2 Cs at 3.60 to 3.71 Å. S2 and S7 have 2 Ge at 2.25 to 2.31 Å (84 to 102° apart) and 3 Cs at 3.70 to 4.35 Å. S3 and S6 have 2 Ge at 2.25 to 2.30 Å (84 to 102° apart) and 2 Cs at 3.83 to 4.02 Å. S4 has 1 Ge at 2.18 Å, 1 Zn at 2.39 Å (Ge–S–Zn 101°) and 3 Cs (1 at 3.82, 1 at 3.84 and 1 at 3.88 Å). S8 has 1 Ge at 2.20 Å, 1 Zn at 2.36 Å (Ge–S–Zn 108°) and 1 Cs at 3.62 Å. The shortest Ge–Ge distance is 3.06 Å and Zn–Ge 3.51 Å.", "DFT ends in this structure both from the starting structure and from a learned potential's guess.", "Formation energy: −0.736 eV per atom, from bcc Cs (space group Im-3m), hcp Zn (space group P6_3/mmc), Ge (space group Fd-3m) and orthorhombic S₈ (space group Fddd).", "Magnetism: no moments survive from a start with parallel spins.", "Band gap (PBE): 2.14 eV, direct, at Γ."]}, "run_times": {"this_calculation": ["The learned potential PET-MAD, first guess at the structure, which DFT may not use (56 atoms): 15 s on 4 vCPUs (Intel Xeon).", "VASP, PBE single point, 3 runs (56 atoms): from 5.6 min (4 k-points, spin-polarised, light settings) to 23 min (16 k-points) on 32 vCPUs, summing to 38 min.", "The learned potential PET-OMat, finite-difference Hessian to precondition DFT's relaxation, 4 runs (56 atoms): 19 to 26 s each on 4 vCPUs, summing to 90 s.", "VASP, PBE relaxation, 4 runs (56 atoms): from 15 min (3 k-points, 3 steps) to 60 min (4 k-points, 9 steps) on 32 vCPUs, summing to 2.2 h.", "VASP, PBE single point with band energies (56 atoms, 6 k-points, bands at 38 k-points): 57 min on 32 vCPUs (Intel Xeon).", "Together these used 123 vCPU-hours."]}}